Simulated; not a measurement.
{"formula": "Au2PdIn", "space_group": "F-43m", "property": "Mössbauer parameters", "of": {"nucleus": "197Au"}, "method": {"name": "r²SCAN", "program": "dft", "known_error": "In our tests on ten salts, and no alloy, its splittings missed the measured ones by 0.4 mm/s on average, and by as much where they were small."}, "notes": ["The values leave out spin–orbit coupling."], "caution": "The crystal's structure or ground state is in some doubt; see the notes after the results.", "values": {"sites": {"Au1": {"isomer_shift_mm_per_s": null, "quadrupole_splitting_mm_per_s": 0}, "Au2": {"isomer_shift_mm_per_s": null, "quadrupole_splitting_mm_per_s": 0}}}, "structure": {"cell": {"a": 6.544}, "sites": [["Au", "4a", 0, 0, 0], ["Au", "4c", 0.25, 0.25, 0.25], ["Pd", "4b", 0.5, 0.5, 0.5], ["In", "4d", 0.75, 0.75, 0.75]], "relaxed_in": "r²SCAN", "starting_structure": "a calculated one from the Open Quantum Materials Database"}, "ground_state": {"method": "r²SCAN", "program": "dft", "energy_above_hull_meV_per_atom": 34, "magnetic_order": "none"}, "notes_on_the_results": {"notes": ["The parameters are for atoms at rest. They are calculated with harder PAW data than usual. Velocities are for the γ ray of 77.3 keV. A site's number counts its element's sites in the structure's order.", "At Au1 the isomer shift comes out as +0.80 mm/s.", "At Au2 the isomer shift comes out as 0.00 mm/s.", "By Löwdin's projections, Au1's d orbitals hold 9.69 electrons; Au2's d orbitals hold 9.73 electrons. These counts move charge from anions to cations, so they compare only between sites with like neighbours, and to about 0.03 electron.", "The isomer shift is against a source in Pt, from the density at the nucleus by a straight line that is fitted to the measured shifts of 12 sites. It misses those by nearly a fifth of their range, so the shift isn't given as a value.", "The remaining notes are on the crystal's structure and ground state.", "Another structure of this formula, one from Alexandria in space group P4/mmm, lies 31 meV per atom below the crystal."]}, "run_times": {"this_property": ["r²SCAN single point with electric field gradients, 2 runs (4 atoms, 800 eV cutoff): 54 s (18×18×18 k-mesh) and 97 s (24×24×24 k-mesh) on 4 vCPUs (Intel Xeon).", "r²SCAN single point (4 atoms, 15×15×15 k-mesh): 25 s on 4 vCPUs (Intel Xeon).", "Together these used 12 vCPU-minutes."]}}